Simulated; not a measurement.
{"formula": "TlBiTe2", "space_group": "R-3m", "property": "the band gap in LAK, TASK, mTASK or HLE17, semilocal stand-ins for a hybrid", "method": {"name": "a meta-GGA made for gaps, starting from the crystal as relaxed in r²SCAN+rVV10", "program": "VASP 6.6.1", "settings": {"functional": "mTASK"}, "run_in": "mTASK", "in_general": "Each meta-GGA is self-consistent on the ground state's structure and magnetic order, without spin–orbit coupling. In our tests against measured gaps, mean errors for s–p semiconductors and wide-gap insulators were: TASK +0.1 and −0.5 eV, mTASK +0.4 and +0.5, LAK −0.2 and −2.4, HLE17 −0.3 and −1.7, and r²SCAN −0.6 and −2.5. All were low for oxides with empty d shells, and TASK averaged −0.7 in oxides and fluorides. VASP gives the levels, and our own scripts find the band edges. Any check in GPAW calls Libxc through a wrapper of our own for LAK and HLE17, and makes some of its PAW files afresh.", "caveats": ["With Tl, Pb or Bi, mTASK's gaps lay 1.0 eV over the measured ones on average in our six tests, partly for want of spin–orbit coupling."]}, "notes": ["With Tl, Pb or Bi, mTASK's gaps lay 1.0 eV over the measured ones on average in our six tests, partly for want of spin–orbit coupling."], "structure": {"cell": {"a": 4.522, "c": 23.504}, "sites": [["Tl", "3a", 0, 0, 0], ["Bi", "3b", 0, 0, 0.5], ["Te", "6c", 0, 0, 0.242]], "relaxed_in": "r²SCAN+rVV10", "starting_structure": "a calculated one from the Materials Project"}, "values": {"band_gap_in_mTASK_in_eV": 1.1, "excess_of_the_least_direct_gap_over_the_band_gap_in_mTASK_in_eV": 0}, "notes_on_the_results": {"notes": ["Band gap in mTASK, by VASP, on the structure that r²SCAN+rVV10 gave: 1.10 eV, direct, at Γ.", "Band gap in r²SCAN+rVV10 itself, by our DFT code in the ground state: 0.55 eV, direct, at Γ."]}, "run_times": {"this_calculation": ["VASP, mTASK ground state and band-edge search (4 atoms, 196 k-points): 3.6 min on 16 vCPUs (AMD EPYC)."]}}